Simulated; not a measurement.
{"formula": "SrZnSb2", "space_group": "P4/nmm", "property": "optical response and colour of a metal", "method": {"name": "r²SCAN+rVV10", "program": "dft", "known_error": "In our tests on 21 metals, its reflectance near 633 nm missed the measured one by 4 percentage points in the median, but by 19 to 28 in copper, TiN and AuAl₂, and in an earlier test by 38 in VN."}, "notes": ["The spectrum is that of independent particles, without local fields or spin–orbit coupling. The free electrons' damping isn't calculated, but taken as 0.1 eV. The transitions between bands are smeared by 0.1 eV, and their lifetimes, which would smooth peaks and dips, are left out.", "A reflectance is a flat surface's at normal incidence, and the colour is that of its mirror reflection in daylight. They and ε are means over polarisations. The film is free-standing and has that mean ε, and the sunlight is AM1.5G. The sphere is far smaller than the wavelength, and a value for a range is a mean over photon energy. The dip is the lowest clear local minimum from 390 to 750 nm, and its place is only rough.", "The lowest plasmon is taken as the first energy at which ε₁ rises through zero with an ε₂ under 2, or under 5 if that zero is sharp. The strongest peak of energy loss can lie far higher. Over 8 eV ε₁ often grazes zero, so the plasmon can be many eV wide, and another zero could have counted. Its energy hasn't been tested against measurement.", "The remaining notes are on the crystal's structure and ground state.", "A measured crystal that otherwise matches it is reported with a distortion to a lower symmetry, which the calculated one lacks."], "values": {"unscreened_plasma_energy_of_free_electrons_eV": 4.45, "least_unscreened_plasma_energy_over_polarisations_eV": 0.65, "polarisation_of_plasmon_and_onset": "across c", "lowest_plasmon_eV": 12.98, "interband_onset_eV": null, "reflectance_percent": {"450 nm": 46, "550 nm": 30, "633 nm": 27, "650 nm": 28}, "permittivity_at_633_nm": {"ε1": 7.3, "ε2": 4.5}, "dip_in_reflectance": {"wavelength_nm": 620, "reflectance_percent": 27}, "interband_ε2": {"0.5 eV": 10, "0.75 eV": 20, "1 eV": 7.1, "1.25 eV": 3.1, "1.5 eV": 2.6, "2 eV": 4.3, "3 eV": 22, "5 eV": 8.6}, "colour_CIELAB": {"L*": 62, "a*": 4, "b*": -18, "C*": 19}, "sunlight_absorbed_by_an_opaque_piece_percent": 52, "daylight_through_a_10_nm_film_percent": 51, "width_of_hyperbolic_range_eV": 1.23, "absorption_of_a_small_sphere_in_water_um2_per_um3": {"400 to 700 nm": 8.5, "700 to 1350 nm": 11}, "mean_interband_ε2_from_800_to_2500_nm": 8.6}, "structure": {"origin_choice": 2, "cell": {"a": 4.38, "c": 11.442}, "sites": [["Sr", "2c", 0.25, 0.25, 0.2688], ["Zn", "2a", 0.75, 0.25, 0], ["Sb", "2b", 0.75, 0.25, 0.5], ["Sb", "2c", 0.25, 0.25, 0.8553]], "relaxed_in": "r²SCAN+rVV10", "starting_structure": "a calculated one from the Alexandria database"}, "ground_state": {"method": "r²SCAN+rVV10", "program": "dft", "energy_above_hull_meV_per_atom": 0, "magnetic_order": "none"}, "notes_on_the_results": {"notes": ["The free electrons' plasma energy is 4.45 eV (5.4 across c and 0.6 along c). The plasmon is given for light polarised across c, where the crystal conducts best. That polarisation's ε₁ first rises through zero at 1.73 eV, but with an ε₂ of 4.7 that is too damped to count as a plasmon. With such a loss a zero counts only if its width is under a fifth of its energy, and this one's width is 0.59 eV. The lowest zero that is sharp, or has little loss, is the plasmon at 12.98 eV.", "Up to 8 eV, the mean ε₂ of the transitions between bands has local peaks of 20 at 0.8 eV and 23 at 3.0 eV. For light polarised across c, the ε₂ of the transitions between bands is already over 1 at 0.3 eV, the lowest energy that is looked at, so no onset is given. A clear window, in which it stays under 1 just above the plasmon, is looked for only where the plasmon lies under 5 eV.", "At 633 nm, by axis, ε is 2.9 + 4.7i across c and 16 + 4.3i along c. Depending on the polarisation, it reflects 23% across c and 37% along c, a contrast of 14 points.", "Between 0.5 and 5 eV, a small sphere of it in water absorbs with its most prominent peak at 1.55 eV, where its cross-section for each volume is 28 μm² per μm³ and ε is −3.7 + 4.0i for the polarisation that absorbs most. By 5 eV that cross-section has risen further, to 62. The sphere's plasmon needs ε₁ near −3.5 and a small ε₂.", "From 0.3 eV, the lowest energy that is looked at, to 1.53 eV the crystal is hyperbolic: ε₁ is negative for one polarisation and positive for another, and in both larger in size than ε₂. The loss matters least at 1.16 eV, where ε is −20 + 7.1i across c and 12 + 1.1i along c. Its upper end is set by the negative ε₁, and just beyond it ε is −4.0 + 4.0i across c."]}, "run_times": {"this_property": ["r²SCAN+rVV10 single point with independent-particle optics (8 atoms, 294 k-points, 147-point k-mesh for the optics, 124 bands, k·p interpolation between the k-points): 65 s on 4 vCPUs (AMD EPYC)."]}}